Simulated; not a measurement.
{"formula": "Cs2UO2(P2O7)", "space_group": "Pmmn", "property": "point defect", "of": {"defect": "V on U's site"}, "method": {"name": "r²SCAN supercell at one k-point, searched from several starting structures in PBEsol, relaxed in VASP, given its energies by single points in our DFT code, corrected for its size, and set against HSE06's band edges", "program": "VASP 6.6.1 for the supercells' structures, with our DFT code for their energies, our DFT code for the band edges and the permittivity, and pydefect 0.10.1 for the correction", "known_error": "Twenty-nine levels of Ti to Cu, nearly all in tetrahedral semiconductors, were 0.2 eV from measured ones on average, but both in gaps of over 3.5 eV were 0.8 too high; formation energies were 0.5 eV off for Schottky and Frenkel pairs, nearly all in halides, and a like calculation of neutral oxygen vacancies was 0.8 eV off. All those tests but the oxygen vacancies' had VASP's energies for the supercells, and not our DFT code's. The cells weren't relaxed again in our DFT code, which would usually change the energies only slightly. A capture's relaxation and emission peak are more sensitive to that."}, "notes": ["Charges from +1 to −1 were calculated, in a supercell of 112 atoms whose images lie 12.4 Å apart. There, at one mean-value k-point, away from Γ, VASP relaxed 14 defect structures with PBEsol, and then, with r²SCAN, the best at each charge that the defect held. A relaxation stops, often at its first step in the second functional, once it is predicted to gain under 4 meV more in the first or 8 meV in the second, and that gain is counted. One that runs out of steps may have up to 50 meV left. The size correction (after Kumagai and Oba) uses a static permittivity of 5.4 to 9.0 by axis.", "The remaining notes are on the crystal's structure and ground state.", "Where empty 5f levels set the gap, that in r²SCAN can be far narrower than a hybrid functional's, and we haven't tested it against measurement.", "With spin–orbit coupling a gap in r²SCAN is usually too narrow, so it needn't be nearer the real one than the gap without."], "caution": "Some of these results are doubtful; see the notes after them.", "structure": {"origin_choice": 2, "cell": {"a": 12.691, "b": 12.835, "c": 6.192}, "sites": [["Cs", "4e", 0.25, 0.0737, 0.4832], ["Cs", "4f", 0.5719, 0.25, 0.4926], ["U", "4c", 0, 0, 0], ["P", "4e", 0.25, 0.6328, 0.9938], ["P", "4f", 0.1313, 0.25, 0.9879], ["O", "2a", 0.25, 0.25, 0.0862], ["O", "2b", 0.25, 0.75, 0.0909], ["O", "4e", 0.25, 0.6331, 0.754], ["O", "4f", 0.1325, 0.25, 0.7483], ["O", "8g", 0.0453, 0.0118, 0.7274], ["O", "8g", 0.0811, 0.1535, 0.0942], ["O", "8g", 0.1515, 0.5849, 0.1004]], "relaxed_in": "r²SCAN", "starting_structure": "a calculated one from the Materials Project"}, "values": {"host_band_gap_eV": 4.35, "stable_charges": [1, 0, -1], "transition_levels": [{"charges": "+1/0", "above_valence_band_eV": 1.44, "below_conduction_band_eV": 2.92}, {"charges": "0/-1", "above_valence_band_eV": 1.44, "below_conduction_band_eV": 2.91}], "formation_energy_with_fermi_level_at_valence_band_top_eV": {"+1": null, "0": 2.6, "-1": 4.04}, "formation_energy_with_fermi_level_in_mid_gap_eV": 1.87, "growth_for_these_energies": {"favours_the_defect": "most", "chemical_potentials_from_elements_at_0_K_eV": {"V": -6.09, "U": -10.62}, "in_equilibrium_with": ["O₂ gas at 1000 K and 1 bar", "solid Cs₂VO(P₂O₇) from the Materials Project"]}, "unpaired_electrons": {"+1": null, "0": 1, "-1": 0}, "capture_of_a_carrier": {"charge_before": 0, "captures": "electron", "zero_phonon_line_eV": 2.91, "relaxation_energy_eV": 0.65, "mean_phonon_energy_meV": 81, "huang_rhys_factor": null, "classical_barrier_to_nonradiative_capture_eV": null, "emission_peak_if_radiative_eV": 2.26, "emission_width_at_300_K_eV": 0.56}}, "ground_state": {"method": "r²SCAN", "program": "our DFT code", "energy_above_hull_meV_per_atom": 0, "magnetic_order": "none"}, "notes_on_the_results": {"notes": ["Those differ slightly, which adds to the error of any difference between the runs, and can by itself fail a check.", "Aligned by the mean electrostatic potential, HSE06's valence-band top lies 0.84 eV below r²SCAN's, and its conduction-band bottom 0.99 eV above r²SCAN's, whose gap is 2.52 eV with the supercell's settings. These values leave out spin–orbit coupling, which narrows the ground state's gap by 0.21 eV. Unless it is said below, a deep level stays put while those edges move, so its depth changes by that edge's shift.", "The formation energies and levels are from single points in our DFT code with r²SCAN, at the same k-point, on the structures that VASP relaxed: the perfect cell's and the defect's at charges of +1, 0 and −1. The elements' energies are our DFT code's too, as the chemical potentials are. The structures, the spins, the orbitals that decide which states count and the relaxation that follows a capture are VASP's. So are r²SCAN's own gap and band edges above, and the energy by which the perfect crystal traps a carrier, which therefore compares only roughly with the energies here.", "At a charge of −1, it has 4 O at 1.63 to 1.89 Å, where U had 2 O at 1.79 Å, and lies 0.7 Å off the site, and 3 O atoms have moved 0.6 to 0.8 Å away from the defect's site. At a charge of 0, with one unpaired electron and 73% of the atoms' spin on four O, it has 4 O at 1.63 to 1.88 Å, where U had 2 O at 1.79 Å, and lies 0.6 Å off the site, and 5 O atoms have moved 0.6 to 0.7 Å off their sites. At a charge of +1, it has 3 O at 1.59 to 1.88 Å, where U had 2 O at 1.79 Å, and lies 0.4 Å off the site, and one O atom has moved 2.2 Å off its site, and two O have formed a bond of 1.45 Å.", "At a charge of 0 the defect can capture an electron from the conduction-band bottom, which frees 2.91 eV. The atoms then move, by 3.5 amu^½ Å in mass-weighted distance, and give 0.65 eV to phonons, so the emission peaks at 2.26 eV. Of that relaxation, 0.34 eV is the correction for the cell's size, mostly for the ions' polarisation beyond it. The motion and its forces are only those within the cell. By the forces that set off that motion, the phonons' mean energy is 81 meV. That makes the band 0.54 eV wide at half its height in the cold, and 0.56 eV at 300 K. The classical barrier to capture and the Huang–Rhys factor are too sensitive to the small forces that were left on the initial structure to be given. Any error in HSE06's gap passes into these energies. Stiff modes rule the phonons' mean energy, and far softer ones the atoms' motion, so a Huang–Rhys factor made from that energy couldn't be trusted. This isn't the light of a transition within V's own d or f shells, which wasn't calculated. The electron is taken from its band's edge, though by this method it first traps itself in this crystal, by 0.92 eV, which would lower the zero-phonon line by as much. In our tests in GaN, this method's emission peaks were 0.15 to 0.9 eV too low.", "Where V has a partly filled d or f shell, its levels are less sure, since r²SCAN misplaces such a shell. Much of the conduction-band bottom lies on U, whose 5f levels r²SCAN misplaces, so the defect's levels are less sure than usual. Not every starting structure settled in the search for a distortion that traps a hole at a charge of −1, so a lower state at a charge of 0 may have been missed.", "These further numbers aren't settled. At a charge of 0 the search for a trapped hole found one that is bound by 2.03 eV, but its level reached the gap's other edge, where this method can't follow it. The distortion that traps the hole costs 1.04 eV, so that its light would peak at 1.28 eV.", "O₂ is taken as no richer than at 1000 K and 1 bar, and all else is at 0 K. With the Fermi level less than 0.31 eV below the conduction-band bottom its energy is below zero, so it would form until it had pushed the Fermi level back.", "The charge 0 is stable by only 0.01 eV, which is within this method's error, so it may not be stable at all. This V has no valence electron left to give once the defect's charge is −1, so at +1 the further holes are on the host's atoms. Only the nearest neighbours are listed, so longer bonds may be left out. HSE06 often makes so wide a gap too narrow, by a few tenths of an eV or, in the widest, by over 2 eV, so levels may lie further from one edge or both than is given, and one just inside the true gap may be missed. The edges' error also passes into the formation energies of charged states, and of those with a shallow or localised carrier.", "With two or more holes, this defect may have a lower structure than the search found, since two O atoms can then bond, and not every pair was tried. So the values that this is likeliest to change aren't given, and the others are for the structures that were found.", "The remaining notes are on the crystal's structure and ground state.", "The ground state's band edges weren't searched for again with spin–orbit coupling, so its gap with that may be too wide."]}, "run_times": {"this_property": ["Our DFT code, r²SCAN single point (56 atoms, 12 k-points): 32 s on 4 vCPUs (AMD EPYC).", "Our DFT code, HSE06 single point with band energies (56 atoms, 6 k-points, bands at 1 k-point): 3.2 min on 32 vCPUs (AMD EPYC).", "Our DFT code, r²SCAN single point with band energies (56 atoms, 45 k-points, bands at 4 k-points): 20 s on 16 vCPUs (AMD EPYC).", "Our DFT code, r²SCAN DFPT Γ-point phonons, permittivity and Born charges with their ground state (56 atoms, 24 k-points, 96-point k-mesh for the field's response in a reduced basis): 73 min on 32 vCPUs (AMD EPYC).", "pydefect, finite-size charge corrections, 24 runs: 2 to 4 s each on 4 vCPUs (AMD EPYC), summing to 73 s.", "Our DFT code, r²SCAN single point, 3 runs (112 atoms, 1 k-point): from 7.2 min to 14 min (charged cell) on 4 vCPUs (Intel Xeon), summing to 32 min.", "Our DFT code, r²SCAN single point (112 atoms, 1 k-point, spin-polarised): 2.3 min on 16 vCPUs (Intel Xeon).", "Its runs, timed or not, include those on the perfect crystal, and any on an element, but not those behind its hull of competing phases."]}}